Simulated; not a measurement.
{"step": "cyclo[CCHCHCHCHCH]* → CHCHCHCHCCH*", "face": "W(110)", "about": "Part of a network of reactions for the thermal atomic layer deposition of W on itself. The slab was cut from the crystal at rev-vdW-DF2's lattice (a = 3.172 Å), and is 6.7 Å thick, with its lowest 50% of atoms held. In rev-vdW-DF2's tests of this slab with Cl, CO and an adatom, a finer k-mesh than the energies' moved an energy of adsorption by up to 0.04 eV (2.1%), a wider cell (where the site was the same) by 0.010 eV (0.5%), and more held layers by 0.02 eV (0.8%), where the percentages are of those energies' mean size.", "method": "Plane-wave PAW DFT in our DFT code. rev-vdW-DF2 made the structures and vibrations, from starts that learned potentials proposed, and r²SCAN+rVV10, optB88-vdW and RPBE are single points on those structures. optB88-vdW is close kin to rev-vdW-DF2, so their agreement shows little, and RPBE has no dispersion, so it binds large fragments too weakly. A star marks what is adsorbed. Each fragment is alone in its cell on a clean face, where a film that grows is crowded and rough. Energies are electronic, with no zero-point energy unless they say so. The slab is W64, with its lowest 32 atoms held, in a cell of 1.14 nm² by 22.5 Å, with a dipole correction. Its k-mesh is 3×3 for structures and 3×3 for energies, which are extrapolated from a Gaussian smearing of 0.2 eV. Each energy had a search for lower electronic states. rev-vdW-DF2's also tested for a magnet, and the other methods have spin only where it found one. Wavenumbers are with the slab held still, so by the reduced mass the stretch of a bond to one of its atoms is too low, by up to about half where that atom is much the lighter. Reactants and products are each at their lowest found, and apart, from runs that aren't among those timed here. Atoms count as bonded within 1.22 times the sum of their covalent radii plus 0.1 Å, and hollows of different stacking aren't told apart.", "search": "The learned potential PET-MAD began 18 scans and 40 guesses with the bonds half made, and refined the lowest, which it also tried at 24 other places. Another learned potential climbed from 32 copies of the lowest tops. DFT tried 3 of the lowest paths, and a lower one may exist. Moves between sites and conformers are taken to be faster than the step. One calculator jumped between all these structures, which is the likely cause of any warning on its trajectory's energy.", "known_errors": ["Against 15 barriers of small molecules on Ru, Rh, Ir and NiAl, derived from measurements (three are those of functionals that match molecular beams, one of them RPBE), the mean absolute error was 0.41 eV (46% of the mean size) in rev-vdW-DF2, 0.50 (55%) in r²SCAN+rVV10, 0.35 (39%) in optB88-vdW and 0.16 (18%) in RPBE. On average rev-vdW-DF2 put the 7 from the gas 0.56 eV (77%) too low, the 5 splittings on the surface 0.29 eV (31%) too low and the 3 recombinations 0.28 eV (22%) too high. In rev-vdW-DF2, 29 differences between them of over 0.2 eV (0.87 on average) were 58% off, and 86% had the right sign. So rev-vdW-DF2 missed our pass mark (0.2 eV and 25%, with differences under 50% off and 85% right in sign). RPBE met it. Trends between faces are barely tested. No measured case had a halogen, a precursor or a large ligand, or was on Mo or a silicide.", "A random 162 steps were searched again on PET-MAD alone, about three times as hard and from another seed. In rev-vdW-DF2 its top was over 0.1 eV lower (about 14% of a typical barrier) in 24, and that much higher in 11. Only 10 of the lower ones were converged saddles that lead to the products, and those were at most 0.5 eV lower.", "As a test of the program alone, VASP made r²SCAN+rVV10 single points on the same structures for 1099 steps of smaller fragments without spin. Its barriers differed from our DFT code's by a mean 0.004 eV (0.6% of their mean size), and by at most 0.03."], "outcome": "The top is a saddle that was converged on DFT's forces, with a negative curvature along its mode. DFT relaxations from its two sides gave the structures before and after it. Those could stop at 0.05 eV/Å, so either may be a shelf and no true minimum.", "top_above_the_reactants_eV": {"rev-vdW-DF2": 0.68, "r²SCAN+rVV10": 0.62, "optB88-vdW": 0.76, "RPBE": 0.73, "range": "0.14 eV, 20% of their mean size (0.14 eV without RPBE)"}, "reaction_energy_eV": {"rev-vdW-DF2": -1.36, "r²SCAN+rVV10": -1.63, "optB88-vdW": -1.19, "RPBE": -1.3, "range": "0.44 eV, 32% of their mean size (0.44 eV without RPBE)", "signs": "agree"}, "rates": {"about": "By transition-state theory, at kT/h over the highest in free energy of the top and the two sides, with no tunnelling, diffusion or count of equivalent paths. Where two fragments meet, a constant is per site, and is to be multiplied by both coverages. The adsorbate's atoms vibrate harmonically on a rigid slab, with imaginary modes and those under 50 cm⁻¹ raised to that, which understates the entropy of what is loosely bound.", "°C": [200, 300, 400], "forward": {"rev-vdW-DF2_zero_point_change_to_the_top_eV": -0.1, "rev-vdW-DF2_prefactor_over_the_top_at_300_°C_per_s": "4.4e+12", "log10_rate_constant_per_s": {"rev-vdW-DF2": [6.3, 7.5, 8.3], "r²SCAN+rVV10": [7.0, 8.0, 8.8], "optB88-vdW": [5.5, 6.8, 7.7], "RPBE": [5.8, 7.1, 7.9], "range": [1.5, 1.2, 1.1], "range_without_RPBE": [1.5, 1.2, 1.1]}}, "backward": {"rev-vdW-DF2_zero_point_change_to_the_top_eV": 0.01, "rev-vdW-DF2_prefactor_over_the_top_at_300_°C_per_s": "1.1e+13", "log10_rate_constant_per_s": {"rev-vdW-DF2": [-8.9, -5.0, -2.3], "r²SCAN+rVV10": [-11.1, -6.9, -3.9], "optB88-vdW": [-7.9, -4.2, -1.6], "RPBE": [-8.7, -4.9, -2.2], "range": [3.2, 2.7, 2.3], "range_without_RPBE": [3.2, 2.7, 2.3]}}}, "in_rev-vdW-DF2": {"apart": {"cyclo[CCHCHCHCHCH]*": "C to 3 W; C to 1 W (×5)", "CHCHCHCHCCH*": "C to 3 W (×3); C to 1 W (×2); C to 2 W; H to 1 W"}, "along_the_path": {"before": {"eV_against_the_top_on_the_structures_mesh": -0.69, "parting_C8–C10_Å": 1.43, "bonded": "C to 3 W; C to 1 W (×5)"}, "top": {"eV_against_the_top_on_the_structures_mesh": 0.0, "parting_C8–C10_Å": 1.99, "bonded": "C to 3 W (×2); C to 1 W (×3)"}, "after": {"eV_against_the_top_on_the_structures_mesh": -1.56, "parting_C8–C10_Å": 3.34, "bonded": "C to 3 W (×3); C to 1 W (×2); H to 1 W"}}, "at_the_top": {"bonds_to_the_slab_Å": {"C1–W(s)": [2.13, 2.45, 2.48], "C2–W(s)": [2.23], "C6–W(s)": [2.23], "C8–W(s)": [2.2, 2.34, 2.42], "C10–W(s)": [2.03]}, "own_bonds_Å": {"C1–C2": 1.47, "C2–C4": 1.43, "C4–C6": 1.44, "C6–C8": 1.47, "C1–C10": 1.45}, "bader_charge_e": -1.67, "bader_charges_e": {"C1": -0.51, "C2": -0.2, "C4": -0.11, "C6": -0.19, "C8": -0.54, "C10": -0.35}, "work_function_eV": {"clean": 5.02, "with_it": 4.34}, "d_band_centre_of_the_bonded_atoms_when_clean_eV": 0.0, "largest_move_of_a_slab_atom_Å": 0.14, "wavenumbers_cm-1": "382i 146 166 214 257 366 387 438 499 546 565 610 659 718 743 799 834 877 904 928 993 1037 1105 1158 1168 1293 1342 1390 2583 3046 3056 3057 3067", "structure_Å": "C1 0.00 0.00 1.68; C2 -0.03 -1.36 2.25; H3 -0.92 -1.74 2.75; C4 1.21 -2.04 2.44; H5 1.18 -3.02 2.92; C6 2.52 -1.47 2.30; H7 3.32 -1.91 2.90; C8 2.77 -0.17 1.66; H9 3.67 0.36 2.12; C10 1.11 0.88 1.96; H11 1.31 1.35 2.93; W(s) -0.16 -1.90 0.09; W(s) -1.20 0.72 0.08; W(s) 1.63 0.73 0.01; W(s) 2.61 -1.93 0.12; W(s) 4.37 0.65 0.04"}}, "run_times": ["a search for a fragment's poses with the learned potential PET-MAD (75 atoms): 342 s on 16 vCPUs (Intel Xeon).", "a search for a step's saddles with the learned potential PET-MAD (75 atoms): 342 s on 16 vCPUs (Intel Xeon).", "rev-vdW-DF2 search for a saddle and its ends in our DFT code, with the learned potential PET-MAD choosing the steps (75 atoms): 2,575 s on 16 vCPUs (Intel Xeon).", "rev-vdW-DF2 relaxation of a slab in our DFT code (64 atoms): 78 s on 16 vCPUs (Intel Xeon).", "rev-vdW-DF2 single point on a slab in our DFT code, with a search for lower electronic states, 3 runs (64 to 75 atoms): 35 to 350 s each on 16 vCPUs (AMD EPYC).", "r²SCAN+rVV10 single point on a slab in our DFT code, with a search for lower electronic states, 2 runs (64 to 75 atoms): 160 to 196 s each on 16 vCPUs (AMD EPYC, Intel Xeon).", "optB88-vdW single point on a slab in our DFT code, with a search for lower electronic states, 2 runs (64 to 75 atoms): 75 to 170 s each on 16 vCPUs (AMD EPYC, Intel Xeon).", "RPBE single point on a slab in our DFT code, with a search for lower electronic states, 2 runs (64 to 75 atoms): 36 to 76 s each on 16 vCPUs (AMD EPYC, Intel Xeon).", "searches for saddles and their ends with a learned potential, and not DFT (75 atoms): 14 s on one shared H100.", "rev-vdW-DF2 force constants of an adsorbate by finite differences in our DFT code, 2 runs (75 atoms): 1,624 to 1,697 s each on 16 vCPUs (Intel Xeon)."]}